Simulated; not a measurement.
{"formula": "BaSrMnTe3", "space_group": "Pnma", "property": "band gap", "method": {"name": "HSE06, without phonons or spin–orbit coupling, but for the values that name the coupling", "program": "dft", "known_error": "In our tests on eight chalcogenides of divalent manganese, HSE06 missed the measured gap by 0.3 eV on average, and was about 1 eV too narrow in the one oxide."}, "notes": ["Whether the gap is direct is judged in the zone of the magnetic cell, which is twice as large as the crystal's primitive cell and folds its bands.", "That is with the moments along c, and is only an estimate, since a magnet's band edges may be other states in the two methods.", "The remaining notes are on the crystal's structure and ground state.", "r²SCAN+rVV10 can choose the wrong magnetic order, or give one to a crystal that really has none."], "caution": "The crystal's structure or ground state is in some doubt; see the notes after the results.", "structure": {"cell": {"a": 9.677, "b": 4.698, "c": 18.251}, "sites": [["Ba", "4c", 0.0791, 0.25, 0.2078], ["Sr", "4c", 0.2573, 0.25, 0.9592], ["Mn", "4c", 0.1286, 0.25, 0.6338], ["Te", "4c", 0.0043, 0.25, 0.4015], ["Te", "4c", 0.1887, 0.25, 0.7791], ["Te", "4c", 0.3746, 0.25, 0.5632]], "relaxed_in": "r²SCAN+rVV10", "starting_structure": "a calculated one from the Open Quantum Materials Database"}, "values": {"band_gap_eV": 2.11, "gap_type": "direct", "least_direct_gap_eV": 2.11, "band_gap_with_spin_orbit_eV": 1.97}, "ground_state": {"method": "r²SCAN+rVV10", "program": "dft", "energy_above_hull_meV_per_atom": 23, "band_gap_eV": 1.62, "band_gap_with_spin_orbit_eV": 1.48, "magnetic_order": "antiferromagnetic"}, "notes_on_the_results": {"notes": ["The gap with spin–orbit coupling is HSE06's, less the 0.14 eV that the coupling takes from the gap in r²SCAN+rVV10 on this structure.", "The remaining notes are on the crystal's structure and ground state.", "The ground state's band edges weren't searched for again with spin–orbit coupling, so its gap with that may be too wide."]}, "run_times": {"this_property": ["HSE06 single point, 2 runs (48 atoms, 4 k-points, spin-polarised): 81 s to 3.0 min each on 32 vCPUs (Intel Xeon).", "PBEsol+U single point (48 atoms, 4 k-points, spin-polarised): 55 s on 4 vCPUs (Intel Xeon).", "Together these used 2.4 vCPU-hours."]}}